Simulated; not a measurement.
{"formula": "Cs3PbCd2Cl9", "space_group": "P-3m1", "property": "orbital make-up of the electronic states", "method": {"name": "r²SCAN+rVV10, with Löwdin's projections of the states", "program": "our DFT code", "known_error": "In our tests on 61 crystals, our DFT code and VASP agreed within 0.05 eV on a centre and 1 point on a share nine times in ten, but another choice of orbitals often changes a share by 10 to 60% of itself, and typically moves a centre by 0.1 eV, or by 0.3 for an early metal's d and 0.7 for a metal's p."}, "notes": ["Our DFT code projects the states on free atoms' orbitals, made orthogonal by Löwdin's method, and our own script averages over energy, so counts and shares are approximate.", "A shell's centre is the mean energy of the middle 80% of its filled states, over all its element's atoms, and its marks are the means around their 10% and 90% points. Its count includes its share of the bonds, so a formally empty shell has one too.", "In our tests against measurement (in arXiv:1505.05245 and arXiv:2007.11150), r²SCAN put the d states of Zn and Cd 1.6 to 3.2 eV too high.", "Energies are from the valence-band top, and states are counted down to −17 eV. A shell may have gaps between its marks, so its centre is a mean and needn't be a level. Weight in a distant band can pull a mark far out, and the centre too.", "The shares of the highest filled and the lowest empty state are means over any states that are degenerate with them. Those within 0.3 eV can differ, since a flatter band nearby can outweigh that state.", "The empty d shell of Cs isn't projected on, so the other atoms' shares take in part of that weight.", "These states are calculated without spin–orbit coupling, which would split Cs 5p and Pb 6p.", "The remaining notes are on the crystal's structure and ground state.", "Without spin–orbit coupling, the gap in r²SCAN+rVV10 of a halide of Tl or Pb is typically about 10% too narrow.", "With spin–orbit coupling a gap in r²SCAN+rVV10 is usually too narrow, so it needn't be nearer the real one than the gap without."], "caution": "Some of these results are doubtful; see the notes after them.", "structure": {"cell": {"a": 7.551, "c": 9.286}, "sites": [["Cs", "1a", 0, 0, 0], ["Cs", "2d", "1/3", "2/3", 0.33], ["Pb", "1b", 0, 0, 0.5], ["Cd", "2d", "1/3", "2/3", 0.844], ["Cl", "3e", 0.5, 0, 0], ["Cl", "6i", 0.1734, 0.8266, 0.6782]], "relaxed_in": "r²SCAN+rVV10", "starting_structure": "a calculated one from the Alexandria database"}, "values": {"filled_shells": {"Cs 5p": {"electrons_per_atom": 6.0, "centre_eV": -6.92, "lower_mark_eV": -7.0, "upper_mark_eV": -6.8}, "Pb 6s": {"electrons_per_atom": 1.9, "centre_eV": -6.0, "lower_mark_eV": -8.9, "upper_mark_eV": -0.4}, "Pb 6p": {"electrons_per_atom": 1.3, "centre_eV": null, "lower_mark_eV": null, "upper_mark_eV": -2.0}, "Cd 4d": {"electrons_per_atom": 10.0, "centre_eV": -7.42, "lower_mark_eV": -7.7, "upper_mark_eV": -6.8}, "Cl 3p": {"electrons_per_atom": 5.7, "centre_eV": -2.03, "lower_mark_eV": -4.0, "upper_mark_eV": -1.3}}, "shares_within_0.3_eV_of_the_valence_band_top_percent": {"Cl 3p": 74, "Pb 6s": 21, "Cd 4d": 3, "the rest": 2}, "shares_within_0.3_eV_of_the_conduction_band_bottom_percent": {"Pb 6p": 19, "Cl 3p": 9, "the rest": 72}, "shares_of_the_highest_filled_state_percent": {"Cl 3p": 75, "Pb 6s": 20, "Cd 4d": 5, "the rest": 1}, "shares_of_the_lowest_empty_state_percent": {"Pb 6p": 20, "Cl 3p": 6, "the rest": 74}}, "ground_state": {"method": "r²SCAN+rVV10", "program": "our DFT code", "energy_above_hull_meV_per_atom": 8, "magnetic_order": "none"}, "notes_on_the_results": {"notes": ["Part of Pb 6p lies far down, among the s bands, which pull its lower mark down to −14.4 eV, and can pull its centre too, which comes out at −5.46 eV, so neither is given as a value.", "The highest energy at which Cs 5p holds most of the states is −6.78 eV, with no empty range between that and the next filled states.", "The rest of the states lies in shells that aren't named, such as most elements' outer s, or in no orbital, as between the atoms. At the conduction-band bottom it is so large that the named shells are a poor description. Most metals' empty p shells aren't projected on, so their neighbours' counts and shares take in part of that weight."]}, "run_times": {"this_property": ["Our DFT code, r²SCAN+rVV10 single point with density of states (15 atoms, 48 k-points, 486-point k-mesh for the density of states): 31 s on 16 vCPUs (Intel Xeon)."]}}